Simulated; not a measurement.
{"material": "amorphous B₀.₈Sc₀.₂O₁.₅ on GaAs", "family": "amorphous insulators on silicon, germanium and other cubic channels", "design": {"channel": "GaAs", "host": "B", "guest": "Sc", "share": 0.2, "nitrogen": 0}, "what": "one periodic stack of amorphous B₀.₈Sc₀.₂O₁.₅ and GaAs(001), with two interfaces", "formula": "Ga48Sc13As40B51O108", "method": "A stack is periodic, with two abrupt interfaces on GaAs(001), and has no native oxide, interlayer, hydrogen or fixed charge. Both of the channel's faces end in Ga. The insulator has just enough extra anions to take the electrons of the faces' cut bonds. The insulator was melted and quenched between the faces by the learned potential PET-MAD, with every mass set to 25 u, under restraints that keep the channel whole, its back bonds free of anions, the anions apart and the film unpolarised. Then r²SCAN relaxed it for up to about eight steps at one k-point, with the channel's inner planes held, and lined up the two sides by the potentials at their atoms. The insulator's edges are medians over 6 cells of the glass alone, which PET-MAD quenched and r²SCAN relaxed. They are from PBE0 with 1/ε∞ of exact exchange, in one snapshot of PET-MAD's zero-point and 300 K vibrations. The channel's edges are HSE06's at r²SCAN's lattice, with the valence edge raised as spin–orbit coupling raises r²SCAN's. The code is our DFT code, but for the channel's lattice and spin–orbit shift and the glass's ε∞, which are VASP's.", "check_against_measurements": {"summary": "This method failed its check, against internal photoemission from one group on 12 channels and photoemission from seven groups on silicon. Between channels, a change in the insulator's conduction edge over the channel's valence edge was 0.68 eV off (root mean square), where 0.5 was allowed and predicting no change gives 0.70. A change of insulator was 0.69 eV off for electrons, against 0.64, and 0.87 for holes, against 0.92. Without silica, both were about twice as far off as predicting no change. Against internal photoemission, the conduction edges of insulators other than silica lay 0.5 eV too low on silicon, on average, and 0.5 eV too high on germanium. Barriers for holes were 0.7 eV too high on average, and Al₂O₃'s and HfO₂'s on silicon 0.9 to 2.3 eV too high. Nine of the alloy channels weren't compared, SiGe among them. The channel's gap, which the barrier for electrons subtracts, is unchecked, as are the density, the permittivity and the bonds.", "properties": {}}, "caveats": ["The potential feels no long-range field, and it sets where the ions near the interface end up, and so the interface's dipole. Melting eight pairs again in r²SCAN moved their mean barriers by up to 0.7 eV, and the standard errors leave that out.", "A stack has a gap if r²SCAN gives it over 0.3 eV at its one k-point. The others are averaged in, and the mean is unsound if they are the majority.", "By our own rule, a cell is partly crystallised if its cations' strongest Bragg peak is over half a perfect crystal's. Glassy ones have 0.15 to 0.4 of it, and some lie between.", "The hybrid's gaps of these glasses can miss those of real films by about 2 eV either way. Silica's is 9.9 eV against a measured 8.9 (Afanas'ev and Stesmans, 2000)."], "this_stack": {"electron_barrier_ev": 3.31, "hole_barrier_ev": 4.243, "r2scan_gap_at_one_k_point_ev": 1.794}, "mean_of_all_stacks": {"electron_barrier_ev": 3.597, "hole_barrier_ev": 3.955, "percent_with_a_gap": 90.0}, "partly_crystallised": false, "strongest_bragg_peak_of_the_cations": 0.147, "mean_atom_of_the_channel_faces": {"bonds_to_insulator_anions": 2.062, "bonds_to_insulator_cations": 0.062, "bonds_along_the_face": 0.0, "share_with_under_four_bonds": 0.062}, "largest_force_left_ev_angstrom": 0.075, "quench_ps": 14.1, "structure_from_learned_potential": {"lattice_angstrom": [[11.336, 0.0, 0.0], [0.0, 11.336, 0.0], [0.0, 0.0, 34.304]], "sites_fractional": [["Ga", 0.0054, 0.9813, 0.4083], ["Ga", 0.2701, 0.2595, 0.4125], ["Ga", 0.0089, 0.5109, 0.4049], ["Ga", 0.2885, 0.7666, 0.4104], ["Ga", 0.5087, 0.9925, 0.4163], ["Ga", 0.7547, 0.2491, 0.408], ["Ga", 0.4762, 0.4647, 0.4155], ["Ga", 0.7507, 0.7595, 0.4182], ["As", 0.1306, 0.3725, 0.3708], ["As", 0.38, 0.1182, 0.3738], ["As", 0.1362, 0.8641, 0.3702], ["As", 0.3841, 0.6168, 0.3713], ["As", 0.6281, 0.3806, 0.3719], ["As", 0.8891, 0.1257, 0.3708], ["As", 0.6352, 0.88, 0.3724], ["As", 0.8716, 0.6346, 0.3726], ["Ga", 0.0036, 0.2527, 0.3291], ["Ga", 0.2547, 0.0017, 0.3307], ["Ga", 0.0017, 0.7479, 0.3297], ["Ga", 0.2523, 0.5046, 0.3298], ["Ga", 0.5025, 0.2494, 0.3321], ["Ga", 0.7545, 0.0042, 0.3307], ["Ga", 0.506, 0.7523, 0.3318], ["Ga", 0.7501, 0.5042, 0.3308], ["As", 0.125, 0.125, 0.2892], ["As", 0.375, 0.375, 0.2892], ["As", 0.125, 0.625, 0.2892], ["As", 0.375, 0.875, 0.2892], ["As", 0.625, 0.125, 0.2892], ["As", 0.875, 0.375, 0.2892], ["As", 0.625, 0.625, 0.2892], ["As", 0.875, 0.875, 0.2892], ["Ga", 0.0, 0.0, 0.2479], ["Ga", 0.25, 0.25, 0.2479], ["Ga", 0.0, 0.5, 0.2479], ["Ga", 0.25, 0.75, 0.2479], ["Ga", 0.5, 0.0, 0.2479], ["Ga", 0.75, 0.25, 0.2479], ["Ga", 0.5, 0.5, 0.2479], ["Ga", 0.75, 0.75, 0.2479], ["As", 0.125, 0.375, 0.2065], ["As", 0.375, 0.125, 0.2065], ["As", 0.125, 0.875, 0.2065], ["As", 0.375, 0.625, 0.2065], ["As", 0.625, 0.375, 0.2065], ["As", 0.875, 0.125, 0.2065], ["As", 0.625, 0.875, 0.2065], ["As", 0.875, 0.625, 0.2065], ["Ga", 0.0, 0.25, 0.1652], ["Ga", 0.25, 0.0, 0.1652], ["Ga", 0.0, 0.75, 0.1652], ["Ga", 0.25, 0.5, 0.1652], ["Ga", 0.5, 0.25, 0.1652], ["Ga", 0.75, 0.0, 0.1652], ["Ga", 0.5, 0.75, 0.1652], ["Ga", 0.75, 0.5, 0.1652], ["As", 0.125, 0.125, 0.1239], ["As", 0.375, 0.375, 0.1239], ["As", 0.125, 0.625, 0.1239], ["As", 0.375, 0.875, 0.1239], ["As", 0.625, 0.125, 0.1239], ["As", 0.875, 0.375, 0.1239], ["As", 0.625, 0.625, 0.1239], ["As", 0.875, 0.875, 0.1239], ["Ga", 0.0132, 0.9928, 0.0823], ["Ga", 0.2558, 0.2423, 0.0834], ["Ga", 0.0022, 0.5013, 0.0827], ["Ga", 0.2499, 0.7451, 0.08], ["Ga", 0.5081, 0.9959, 0.0834], ["Ga", 0.7522, 0.2455, 0.0821], ["Ga", 0.5005, 0.4994, 0.0823], ["Ga", 0.751, 0.7472, 0.0841], ["As", 0.1402, 0.3779, 0.0436], ["As", 0.3831, 0.1166, 0.0429], ["As", 0.1366, 0.8759, 0.0365], ["As", 0.3744, 0.6132, 0.0389], ["As", 0.6268, 0.3754, 0.0405], ["As", 0.8815, 0.1124, 0.0437], ["As", 0.6326, 0.8704, 0.0432], ["As", 0.8801, 0.6334, 0.0429], ["Ga", 0.9958, 0.2602, 0.0124], ["Ga", 0.3036, 0.9659, 0.997], ["Ga", 0.9856, 0.7704, 0.9977], ["Ga", 0.2763, 0.4669, 0.9945], ["Ga", 0.485, 0.2614, 0.003], ["Ga", 0.7787, 0.9686, 0.0011], ["Ga", 0.499, 0.7521, 0.0035], ["Ga", 0.7589, 0.5052, 0.0043], ["B", 0.7921, 0.0568, 0.8688], ["B", 0.484, 0.807, 0.7112], ["O", 0.557, 0.7418, 0.734], ["B", 0.7696, 0.2583, 0.4883], ["B", 0.4045, 0.8307, 0.6438], ["B", 0.0028, 0.167, 0.5776], ["Sc", 0.0946, 0.9598, 0.5181], ["B", 0.6138, 0.1023, 0.9514], ["O", 0.7087, 0.6038, 0.7071], ["B", 0.8526, 0.418, 0.5328], ["Sc", 0.3749, 0.2315, 0.9233], ["B", 0.8788, 0.8584, 0.471], ["Sc", 0.082, 0.3142, 0.8973], ["O", 0.1112, 0.0236, 0.447], ["O", 0.1378, 0.4545, 0.8734], ["O", 0.0826, 0.832, 0.868], ["Sc", 0.3901, 0.0146, 0.8305], ["O", 0.9521, 0.5149, 0.7514], ["B", 0.8994, 0.0435, 0.7822], ["O", 0.2441, 0.5382, 0.6032], ["O", 0.9928, 0.6687, 0.6401], ["O", 0.9065, 0.4216, 0.9227], ["B", 0.3897, 0.3597, 0.6802], ["B", 0.2044, 0.078, 0.9252], ["B", 0.9309, 0.3659, 0.9571], ["O", 0.0498, 0.5357, 0.6909], ["B", 0.5854, 0.3304, 0.7989], ["O", 0.4058, 0.8577, 0.9783], ["Sc", 0.6658, 0.7599, 0.5202], ["B", 0.812, 0.4075, 0.6638], ["O", 0.5294, 0.1907, 0.9548], ["O", 0.5253, 0.6253, 0.848], ["B", 0.0393, 0.4788, 0.725], ["O", 0.249, 0.6007, 0.516], ["O", 0.1873, 0.2213, 0.4578], ["Sc", 0.7605, 0.4701, 0.7433], ["B", 0.5186, 0.3114, 0.7359], ["B", 0.5327, 0.0371, 0.8894], ["B", 0.3596, 0.231, 0.776], ["O", 0.2816, 0.3556, 0.6985], ["O", 0.0198, 0.2842, 0.9563], ["O", 0.0378, 0.551, 0.4546], ["O", 0.8235, 0.376, 0.7012], ["O", 0.7045, 0.9091, 0.5464], ["O", 0.157, 0.687, 0.9116], ["O", 0.4123, 0.8816, 0.7317], ["B", 0.3491, 0.0833, 0.5603], ["O", 0.7901, 0.1575, 0.8832], ["Sc", 0.7997, 0.3103, 0.8448], ["Sc", 0.3868, 0.4289, 0.5902], ["B", 0.451, 0.7161, 0.5826], ["B", 0.7824, 0.8646, 0.5718], ["O", 0.3861, 0.7604, 0.612], ["O", 0.6954, 0.1631, 0.4916], ["Sc", 0.505, 0.6898, 0.7972], ["B", 0.6381, 0.6461, 0.7344], ["O", 0.4216, 0.0804, 0.8898], ["O", 0.4773, 0.5973, 0.5804], ["O", 0.7968, 0.9753, 0.7828], ["B", 0.431, 0.8914, 0.539], ["B", 0.9745, 0.5753, 0.6627], ["B", 0.381, 0.0393, 0.6653], ["O", 0.5674, 0.9994, 0.8523], ["O", 0.2339, 0.9534, 0.8467], ["B", 0.0226, 0.488, 0.4877], ["B", 0.4122, 0.8148, 0.4707], ["O", 0.3428, 0.0594, 0.7029], ["O", 0.7443, 0.4386, 0.8809], ["O", 0.8043, 0.9559, 0.8521], ["O", 0.0489, 0.4785, 0.8117], ["O", 0.8341, 0.4556, 0.5691], ["O", 0.1117, 0.3913, 0.737], ["O", 0.6139, 0.6411, 0.9828], ["B", 0.4796, 0.1592, 0.6103], ["B", 0.5705, 0.5362, 0.5586], ["B", 0.5524, 0.6449, 0.4546], ["O", 0.335, 0.6517, 0.7788], ["Sc", 0.1432, 0.9789, 0.7912], ["O", 0.6362, 0.5933, 0.7706], ["B", 0.094, 0.7167, 0.8796], ["O", 0.6117, 0.0319, 0.9188], ["B", 0.7913, 0.4639, 0.9143], ["B", 0.4198, 0.3037, 0.838], ["B", 0.1137, 0.1292, 0.4658], ["O", 0.9443, 0.8989, 0.5002], ["O", 0.6427, 0.143, 0.4237], ["O", 0.4802, 0.7891, 0.6719], ["O", 0.7989, 0.7443, 0.5721], ["O", 0.3832, 0.177, 0.5836], ["O", 0.1047, 0.1254, 0.8208], ["O", 0.3928, 0.8935, 0.5021], ["O", 0.3966, 0.3708, 0.6416], ["B", 0.5608, 0.6859, 0.8793], ["O", 0.9161, 0.4741, 0.5043], ["O", 0.4938, 0.3619, 0.7017], ["B", 0.147, 0.5681, 0.5887], ["O", 0.2079, 0.5234, 0.9508], ["O", 0.0711, 0.2563, 0.5702], ["B", 0.221, 0.3433, 0.7323], ["O", 0.577, 0.6267, 0.9142], ["O", 0.3729, 0.2038, 0.8166], ["O", 0.6408, 0.5924, 0.5345], ["O", 0.8749, 0.3801, 0.9916], ["O", 0.2701, 0.0781, 0.9582], ["O", 0.8989, 0.1474, 0.8049], ["O", 0.5814, 0.8047, 0.8791], ["B", 0.5687, 0.8691, 0.8436], ["O", 0.0534, 0.5873, 0.5697], ["O", 0.6964, 0.0898, 0.9785], ["O", 0.4866, 0.5488, 0.4603], ["O", 0.8798, 0.5048, 0.6489], ["O", 0.1704, 0.8006, 0.777], ["B", 0.9507, 0.4717, 0.79], ["O", 0.7375, 0.5258, 0.946], ["O", 0.8157, 0.3005, 0.4548], ["O", 0.0443, 0.6363, 0.8547], ["O", 0.3698, 0.3448, 0.9742], ["O", 0.2936, 0.4009, 0.537], ["O", 0.8784, 0.8702, 0.9767], ["O", 0.7934, 0.3118, 0.5243], ["O", 0.4893, 0.7875, 0.5524], ["O", 0.9942, 0.0032, 0.7639], ["O", 0.1496, 0.9799, 0.911], ["O", 0.5627, 0.0143, 0.4669], ["Sc", 0.1799, 0.253, 0.5246], ["O", 0.0508, 0.65, 0.9699], ["Sc", 0.8932, 0.6115, 0.5958], ["O", 0.2544, 0.0918, 0.5363], ["O", 0.4815, 0.3777, 0.8127], ["O", 0.8447, 0.4245, 0.7995], ["B", 0.9063, 0.0335, 0.5885], ["O", 0.6642, 0.8452, 0.8148], ["O", 0.3022, 0.7322, 0.4662], ["O", 0.74, 0.3566, 0.6379], ["O", 0.2579, 0.2811, 0.7646], ["O", 0.655, 0.2618, 0.8196], ["O", 0.5638, 0.4193, 0.5683], ["O", 0.5876, 0.1863, 0.5999], ["O", 0.3495, 0.9362, 0.6464], ["Sc", 0.7056, 0.307, 0.5868], ["B", 0.0789, 0.5219, 0.8479], ["O", 0.3111, 0.021, 0.7705], ["O", 0.2014, 0.1867, 0.9065], ["O", 0.0552, 0.1378, 0.5004], ["O", 0.4044, 0.3189, 0.8756], ["O", 0.783, 0.782, 0.4737], ["B", 0.3552, 0.9878, 0.7347], ["O", 0.1217, 0.4329, 0.5043], ["O", 0.3728, 0.359, 0.4323], ["B", 0.6351, 0.107, 0.4621], ["O", 0.1694, 0.7988, 0.516], ["B", 0.0029, 0.1793, 0.8253], ["O", 0.4032, 0.8693, 0.4316], ["B", 0.2268, 0.4842, 0.5184], ["B", 0.252, 0.726, 0.7785], ["B", 0.6368, 0.6053, 0.946], ["O", 0.8858, 0.1558, 0.5923], ["B", 0.1584, 0.9231, 0.8761], ["O", 0.8951, 0.8833, 0.4313], ["B", 0.1383, 0.6201, 0.9449], ["O", 0.6421, 0.6425, 0.4286], ["O", 0.8468, 0.9375, 0.5969], ["B", 0.7531, 0.9229, 0.8147], ["O", 0.448, 0.1209, 0.6474], ["O", 0.0227, 0.0394, 0.5723], ["B", 0.2321, 0.7124, 0.5003], ["O", 0.4149, 0.981, 0.5643], ["O", 0.9807, 0.2663, 0.8528], ["O", 0.4564, 0.2192, 0.7523], ["O", 0.6113, 0.3537, 0.7585], ["O", 0.4591, 0.8514, 0.8219], ["O", 0.5246, 0.75, 0.4753]]}, "structure_after_r2scan": {"lattice_angstrom": [[11.336, 0.0, 0.0], [0.0, 11.336, 0.0], [0.0, 0.0, 34.304]], "sites_fractional": [["Ga", 0.9937, 0.9771, 0.4098], ["Ga", 0.2633, 0.2588, 0.4131], ["Ga", 0.9986, 0.5115, 0.4033], ["Ga", 0.2753, 0.7651, 0.4087], ["Ga", 0.4969, 0.9908, 0.4151], ["Ga", 0.7453, 0.247, 0.4074], ["Ga", 0.4653, 0.4632, 0.4162], ["Ga", 0.736, 0.7545, 0.4185], ["As", 0.1262, 0.3737, 0.3715], ["As", 0.3722, 0.1182, 0.3736], ["As", 0.1267, 0.866, 0.3701], ["As", 0.3771, 0.6158, 0.3714], ["As", 0.6203, 0.3807, 0.3723], ["As", 0.8841, 0.1245, 0.3718], ["As", 0.6269, 0.8781, 0.3726], ["As", 0.8612, 0.6346, 0.3719], ["Ga", 0.0011, 0.2501, 0.3295], ["Ga", 0.2509, 0.0001, 0.3303], ["Ga", 0.997, 0.7457, 0.3294], ["Ga", 0.2494, 0.5023, 0.3294], ["Ga", 0.499, 0.2475, 0.3321], ["Ga", 0.751, 0.0011, 0.3311], ["Ga", 0.5024, 0.7493, 0.3316], ["Ga", 0.7456, 0.4997, 0.3303], ["As", 0.125, 0.125, 0.2892], ["As", 0.375, 0.375, 0.2892], ["As", 0.125, 0.625, 0.2892], ["As", 0.375, 0.875, 0.2892], ["As", 0.625, 0.125, 0.2892], ["As", 0.875, 0.375, 0.2892], ["As", 0.625, 0.625, 0.2892], ["As", 0.875, 0.875, 0.2892], ["Ga", 0.0, 0.0, 0.2479], ["Ga", 0.25, 0.25, 0.2479], ["Ga", 0.0, 0.5, 0.2479], ["Ga", 0.25, 0.75, 0.2479], ["Ga", 0.5, 0.0, 0.2479], ["Ga", 0.75, 0.25, 0.2479], ["Ga", 0.5, 0.5, 0.2479], ["Ga", 0.75, 0.75, 0.2479], ["As", 0.125, 0.375, 0.2065], ["As", 0.375, 0.125, 0.2065], ["As", 0.125, 0.875, 0.2065], ["As", 0.375, 0.625, 0.2065], ["As", 0.625, 0.375, 0.2065], ["As", 0.875, 0.125, 0.2065], ["As", 0.625, 0.875, 0.2065], ["As", 0.875, 0.625, 0.2065], ["Ga", 0.0, 0.25, 0.1652], ["Ga", 0.25, 0.0, 0.1652], ["Ga", 0.0, 0.75, 0.1652], ["Ga", 0.25, 0.5, 0.1652], ["Ga", 0.5, 0.25, 0.1652], ["Ga", 0.75, 0.0, 0.1652], ["Ga", 0.5, 0.75, 0.1652], ["Ga", 0.75, 0.5, 0.1652], ["As", 0.125, 0.125, 0.1239], ["As", 0.375, 0.375, 0.1239], ["As", 0.125, 0.625, 0.1239], ["As", 0.375, 0.875, 0.1239], ["As", 0.625, 0.125, 0.1239], ["As", 0.875, 0.375, 0.1239], ["As", 0.625, 0.625, 0.1239], ["As", 0.875, 0.875, 0.1239], ["Ga", 0.0094, 0.9959, 0.0821], ["Ga", 0.2501, 0.248, 0.083], ["Ga", 0.9985, 0.5045, 0.0821], ["Ga", 0.2461, 0.7495, 0.0804], ["Ga", 0.5036, 0.0001, 0.0834], ["Ga", 0.7489, 0.2491, 0.0822], ["Ga", 0.4969, 0.5033, 0.0828], ["Ga", 0.7474, 0.7506, 0.0838], ["As", 0.1351, 0.3843, 0.0416], ["As", 0.3765, 0.1217, 0.043], ["As", 0.1299, 0.8778, 0.0362], ["As", 0.371, 0.6195, 0.0402], ["As", 0.6192, 0.3779, 0.0408], ["As", 0.877, 0.1177, 0.0434], ["As", 0.6276, 0.8751, 0.0431], ["As", 0.874, 0.6357, 0.0417], ["Ga", 0.9884, 0.2669, 0.0115], ["Ga", 0.2943, 0.974, 0.9977], ["Ga", 0.976, 0.7748, 0.997], ["Ga", 0.2708, 0.4825, 0.9943], ["Ga", 0.4739, 0.2692, 0.0035], ["Ga", 0.7703, 0.9768, 0.0015], ["Ga", 0.49, 0.7608, 0.004], ["Ga", 0.747, 0.5087, 0.0043], ["B", 0.7587, 0.0573, 0.868], ["B", 0.4698, 0.8264, 0.7106], ["O", 0.5521, 0.768, 0.7323], ["B", 0.7481, 0.2641, 0.4873], ["B", 0.3763, 0.8388, 0.6444], ["B", 0.9652, 0.1816, 0.5734], ["Sc", 0.0663, 0.9692, 0.5152], ["B", 0.5969, 0.1067, 0.9529], ["O", 0.6865, 0.6157, 0.7034], ["B", 0.822, 0.4294, 0.5318], ["Sc", 0.358, 0.2436, 0.9246], ["B", 0.855, 0.8634, 0.4717], ["Sc", 0.0495, 0.3048, 0.894], ["O", 0.0925, 0.0221, 0.4512], ["O", 0.0864, 0.4614, 0.8778], ["O", 0.0673, 0.8469, 0.866], ["Sc", 0.3757, 0.0289, 0.8307], ["O", 0.9169, 0.5323, 0.753], ["B", 0.8815, 0.0248, 0.7818], ["O", 0.2129, 0.5475, 0.6018], ["O", 0.9415, 0.6855, 0.6413], ["O", 0.8679, 0.4018, 0.9203], ["B", 0.3493, 0.3684, 0.6788], ["B", 0.1906, 0.0869, 0.9259], ["B", 0.9066, 0.3603, 0.9555], ["O", 0.0074, 0.5526, 0.6914], ["B", 0.5507, 0.3439, 0.797], ["O", 0.3967, 0.8665, 0.979], ["Sc", 0.6348, 0.7695, 0.5192], ["B", 0.7828, 0.4119, 0.6609], ["O", 0.5153, 0.1982, 0.9551], ["O", 0.5043, 0.6332, 0.8464], ["B", 0.0048, 0.501, 0.7264], ["O", 0.2162, 0.6088, 0.515], ["O", 0.171, 0.2228, 0.4572], ["Sc", 0.7298, 0.4795, 0.7409], ["B", 0.4804, 0.3292, 0.7345], ["B", 0.5144, 0.0436, 0.8913], ["B", 0.3247, 0.2464, 0.7762], ["O", 0.2431, 0.3674, 0.6985], ["O", 0.9991, 0.2825, 0.9539], ["O", 0.009, 0.5576, 0.4533], ["O", 0.794, 0.3863, 0.6991], ["O", 0.6596, 0.9184, 0.5469], ["O", 0.1467, 0.7064, 0.9098], ["O", 0.4003, 0.9, 0.7324], ["B", 0.3107, 0.0854, 0.5597], ["O", 0.7505, 0.1603, 0.8801], ["Sc", 0.7637, 0.3147, 0.8428], ["Sc", 0.3552, 0.4352, 0.5887], ["B", 0.4174, 0.7215, 0.5829], ["B", 0.7436, 0.8788, 0.571], ["O", 0.3577, 0.7655, 0.6135], ["O", 0.6747, 0.1684, 0.4911], ["Sc", 0.5007, 0.7077, 0.7965], ["B", 0.6273, 0.6679, 0.7317], ["O", 0.4078, 0.0959, 0.8894], ["O", 0.4451, 0.6029, 0.5811], ["O", 0.7865, 0.9465, 0.7842], ["B", 0.3965, 0.8952, 0.5382], ["B", 0.9327, 0.5872, 0.6621], ["B", 0.35, 0.0457, 0.6649], ["O", 0.5514, 0.0029, 0.8545], ["O", 0.2259, 0.9635, 0.8484], ["B", 0.993, 0.496, 0.4864], ["B", 0.3897, 0.8202, 0.4695], ["O", 0.3152, 0.0698, 0.7027], ["O", 0.7096, 0.4408, 0.8792], ["O", 0.7816, 0.955, 0.8537], ["O", 0.0001, 0.4965, 0.8162], ["O", 0.8008, 0.4666, 0.5681], ["O", 0.0847, 0.4217, 0.7399], ["O", 0.6, 0.649, 0.9813], ["B", 0.4453, 0.1638, 0.6082], ["B", 0.5396, 0.5439, 0.559], ["B", 0.5305, 0.6472, 0.4547], ["O", 0.3365, 0.6631, 0.7731], ["Sc", 0.125, 0.9737, 0.794], ["O", 0.6313, 0.6173, 0.7685], ["B", 0.0731, 0.733, 0.8802], ["O", 0.5887, 0.0306, 0.9216], ["B", 0.7583, 0.4569, 0.9132], ["B", 0.3889, 0.3181, 0.8382], ["B", 0.0917, 0.1359, 0.4652], ["O", 0.9106, 0.9119, 0.502], ["O", 0.6351, 0.1381, 0.4226], ["O", 0.4578, 0.8032, 0.6719], ["O", 0.7659, 0.7594, 0.5714], ["O", 0.3469, 0.1797, 0.5822], ["O", 0.0642, 0.1053, 0.8281], ["O", 0.3704, 0.9016, 0.5003], ["O", 0.3537, 0.3718, 0.64], ["B", 0.5328, 0.6879, 0.8797], ["O", 0.888, 0.4869, 0.5044], ["O", 0.4544, 0.3756, 0.6999], ["B", 0.1166, 0.5802, 0.5875], ["O", 0.2181, 0.5558, 0.9511], ["O", 0.0361, 0.2695, 0.5674], ["B", 0.1867, 0.3617, 0.7332], ["O", 0.5527, 0.6231, 0.9132], ["O", 0.3398, 0.2186, 0.8165], ["O", 0.6102, 0.6024, 0.5359], ["O", 0.8634, 0.3846, 0.9912], ["O", 0.2589, 0.0877, 0.9584], ["O", 0.8688, 0.132, 0.8024], ["O", 0.5459, 0.8083, 0.8818], ["B", 0.5434, 0.8735, 0.8465], ["O", 0.021, 0.6051, 0.5707], ["O", 0.682, 0.0963, 0.9792], ["O", 0.4628, 0.5524, 0.4605], ["O", 0.8508, 0.5073, 0.6457], ["O", 0.162, 0.7989, 0.7789], ["B", 0.9109, 0.4843, 0.7912], ["O", 0.7123, 0.5215, 0.9452], ["O", 0.8003, 0.3031, 0.4546], ["O", 0.0081, 0.6519, 0.8599], ["O", 0.3599, 0.3551, 0.9748], ["O", 0.2636, 0.4096, 0.536], ["O", 0.8711, 0.8791, 0.9769], ["O", 0.7639, 0.3232, 0.523], ["O", 0.4508, 0.7902, 0.5519], ["O", 0.9803, 0.9933, 0.764], ["O", 0.1362, 0.988, 0.9118], ["O", 0.5479, 0.015, 0.4662], ["Sc", 0.1499, 0.2614, 0.5228], ["O", 0.039, 0.6577, 0.9669], ["Sc", 0.8564, 0.6237, 0.5942], ["O", 0.216, 0.0954, 0.5358], ["O", 0.4502, 0.3915, 0.8127], ["O", 0.8074, 0.4277, 0.7973], ["B", 0.8675, 0.0501, 0.5845], ["O", 0.6422, 0.8383, 0.8192], ["O", 0.2799, 0.7377, 0.4656], ["O", 0.7103, 0.357, 0.6362], ["O", 0.2216, 0.2957, 0.7652], ["O", 0.6204, 0.2694, 0.8154], ["O", 0.5328, 0.4268, 0.5684], ["O", 0.5522, 0.1935, 0.597], ["O", 0.3157, 0.9408, 0.6479], ["Sc", 0.6759, 0.3104, 0.5843], ["B", 0.0331, 0.5353, 0.8527], ["O", 0.2867, 0.0308, 0.7707], ["O", 0.1836, 0.1956, 0.9074], ["O", 0.0238, 0.154, 0.4975], ["O", 0.375, 0.3325, 0.8758], ["O", 0.7584, 0.7884, 0.4742], ["B", 0.3327, 0.0005, 0.7348], ["O", 0.0922, 0.4396, 0.5029], ["O", 0.3752, 0.3463, 0.434], ["B", 0.6207, 0.1074, 0.4611], ["O", 0.1431, 0.8083, 0.5138], ["B", 0.9651, 0.1667, 0.8254], ["O", 0.3848, 0.872, 0.4303], ["B", 0.1964, 0.4921, 0.5168], ["B", 0.2489, 0.7309, 0.7764], ["B", 0.6147, 0.6058, 0.9452], ["O", 0.8458, 0.1728, 0.5872], ["B", 0.1453, 0.9349, 0.8764], ["O", 0.8837, 0.8782, 0.4324], ["B", 0.1341, 0.6383, 0.9436], ["O", 0.6249, 0.6415, 0.4307], ["O", 0.8076, 0.9562, 0.5947], ["B", 0.7356, 0.9107, 0.8173], ["O", 0.4171, 0.1238, 0.6455], ["O", 0.9842, 0.0552, 0.5693], ["B", 0.2055, 0.7207, 0.4985], ["O", 0.3734, 0.9818, 0.5642], ["O", 0.9433, 0.2641, 0.8488], ["O", 0.421, 0.2374, 0.7523], ["O", 0.5726, 0.3749, 0.7567], ["O", 0.4388, 0.8636, 0.822], ["O", 0.5015, 0.754, 0.4747]]}, "definitions": "The barrier for holes is the channel's valence edge less the insulator's, and that for electrons is the insulator's conduction edge less the channel's. By our own rule, the glass's valence edge passes over one filled level for every 20 anions, which in oxides usually puts it 0.2 to 0.7 eV under the highest, and with nitrogen can put it further. Its conduction edge passes over up to as many empty levels that are spread over fewer than ten atoms.", "run_times": ["r²SCAN and HSE06 on the channel's crystal in our DFT code (8 atoms): 46 s on 16 vCPUs (Intel Xeon).", "melt, quench and vibrations of the glass with PET-MAD, 6 runs (125 atoms): 2,431 to 2,560 s each on 4 vCPUs (AMD EPYC).", "r²SCAN relaxation of the glass in our DFT code, 6 runs (125 atoms): 290 to 943 s each on 16 vCPUs (AMD EPYC).", "levels of the glass in our DFT code, once with HSE06 and twice with dielectric-dependent PBE0, 6 runs (125 atoms): 259 to 428 s each on 16 vCPUs (AMD EPYC, Intel Xeon).", "melt and quench of the insulator on the channel with PET-MAD, 10 runs (260 atoms): 1,146 to 5,089 s each on 16 vCPUs (AMD EPYC).", "r²SCAN relaxation of the stack in our DFT code, 10 runs (260 atoms): 197 to 626 s each on 16 vCPUs (AMD EPYC, Intel Xeon)."]}